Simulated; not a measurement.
{"subject": "A step of wet etching: the Si–C bond of Si(OH)₃–CH₂Cl, attacked in water by H₃O⁺ (hydrolysis), with 3 further water molecules", "context": "The cluster is a free molecule that stands for one site of a low-k film, as made or after a plasma, with no lattice to hold it. The etchant is met in acid baths. Clusters and etchants are crossed systematically, so this needn't be a workable etch, and one step's rate isn't a film's etch rate.", "cluster_smiles": "O[Si:1](O)(O)[CH2:2]Cl", "etchant_smiles": "[OH3+:3]", "numbered_atoms": "1 is the centre, 2 leaves it, and 3 or an atom like it attacks. Protons on N, O, S and halogens are free to move, so the names are of the starting forms.", "total_charge": 1, "method": {"search": "A learned potential (OrbMol-v2), with a correction for the solvent that we fitted to DFT, searched at random for the complexes, intermediates and saddles, with protons passing directly or by way of the other molecules. It kept only paths on which the named etchant breaks the named bond, though a water may bind the centre too, and which leave the cluster's other bonds whole. So an attack by another of the molecules, on another bond or on a capping group may be faster. Most of that search ran on a quicker network that we taught to copy the potential, which then refined the lowest. All structures are closed shells, so no path by way of radicals, or of the solid's own electrons and holes, was searched.", "structures_and_vibrations": "B3LYP-D4 in PySCF, in a C-PCM continuum of water with SMD's radii (but at least 2 Å for metals), then converged the lowest candidates, followed each saddle downhill to both its ends by relaxations in short steps, and gave the vibrations, by differences of its forces. Its basis is def2-SVP on H to F, and def2-TZVP on heavier atoms without the main groups' f functions, with diffuse functions on N, chalcogens and halogens. Every structure, vibration and energy here is from DFT or beyond. ", "energies": "Final energies are single points by PySCF, in the def2-TZVPD basis with density fitting, in SMD's continuum of water at 25 °C, with SMD18's radii for Br and I and at least 2 Å for each metal. Elements past Kr have def2's scalar-relativistic core potentials, and there is no other relativity, no spin–orbit coupling and no counterpoise correction. The second continuum is C-PCM, with 1.2 times the van der Waals radii (1.32 Å for H, and at least 2.4 Å for metals) and no surface tensions. The values in a vacuum are on the same structures. There most ions with two or more negative charges don't bind their last electrons, which only the basis holds in. CCSD(T) is a composite estimate of its basis limit in a vacuum, with ωB97M-V's solvation energy added: Hartree–Fock in quadruple zeta, MP2's correlation extrapolated from triple and quadruple zeta (both by PySCF), and Psi4's DLPNO-CCSD(T) less its local MP2 in triple zeta, with its normal cut-offs, but for a tight one on pairs and looser ones on triples. The bases are jun-cc-pV(n+d)Z for H, B to F and Al to Cl, cc-pwCVnZ for the d block, and aug-cc-pwCVnZ less its highest diffuse shell for the heavier p block, with core potentials from Cu on. The d block's outer cores and the heavier p block's d shells are correlated, and other cores are frozen. On 14 small reactions of ours, the local approximation was 0.014 eV (0.6% of their mean size) from canonical CCSD(T) on average, and at most 0.04 eV (3%), and bound every complex a little too weakly.", "charges_and_bond_orders": "Charges, Wiberg's bond orders (both in intrinsic atomic orbitals) and frontier levels are ωB97M-V's in SMD. Atoms are numbered by their lines in that point's own structure, and angles are in degrees.", "free_energies": "A free energy adds to each method's energy the zero-point and thermal terms of a rigid rotor and harmonic oscillator, with Grimme's free-rotor entropy for soft modes, at 1 mol/L. Each state is the lowest arrangement that was found for it, with no symmetry number or entropy of conformers, so values are for one bond. Changes of conformer and of hydrogen bonds, the moves of protons away from an intermediate's centre or within the reactants' and products' complexes, and a metal's uptake of water are all taken to be fast.", "barriers_and_rates": "The barrier is the largest rise in free energy along the path, from the separate reactants, their complex, or any intermediate that is reached before that rise's top. B3LYP-D4, with estimated thermal terms, judges which minima off the path are so reached. But where such a minimum seemed deep enough to raise the barrier, and its way in lay within about 30 kJ/mol of that top, ωB97M-V at 25 °C settles it for all methods. Every method's barrier is along the path that is lowest by ωB97M-V, which needn't be its own lowest. Rates are Eyring's, with no tunnelling or recrossing. The continuum is that of pure water at 25 °C at every temperature, which is a rough stand-in for a hot or concentrated bath, and its own entropy is counted in the energy. Bringing molecules together costs a gas's entropy here, so a barrier from the separate reactants probably grows too fast with temperature, by roughly 15 kJ/mol in 100 K, and these rates give no reliable activation energy."}, "known_errors": "These calculations missed their check against measurements, in every method. On 31 measured rates of molecules in water, ωB97M-V's barriers are 13 kJ/mol (17%) off on average, which is over a hundredfold in rate. It orders 49 of 53 clearly different pairs of molecules' rates rightly, but its differences are about as far off as the measured ones are large. Against 19 etch rates of Si, Ge and their compounds, each taken as one site's barrier, it's 27 kJ/mol (30%) off, and orders only 16 of 21 clear pairs rightly, so it doesn't predict selectivities. Its 22 activation energies are 30 kJ/mol (51%) too low on average. No molecule tested an oxidation, fluoride's attack on Si, or any bond of Si or Ge but Si–O, and nothing tested HfO₂, ZrO₂, a low-k film or any III–V compound but AlN. H₃O⁺ has to stay beside the bond, and one of its own few waters attacks, so its barrier is probably higher than in a bath. Water's own path also runs in such a bath, so a barrier above water's doesn't mean that this etchant slows the step. In our own tests, three new searches in place of the one, with an earlier and less thorough way of following them up, moved 102 barriers by 4 kJ/mol (6%) on average, 13 of them by over 10, and by at most 26. Converging and vibrating the structures again in a triple-zeta basis on every atom moved 21 smaller cases' barriers by 1.2 kJ/mol (1.4%) on average, and by at most 4. The forces leave out the grid's response. Adding it, on a finer grid, moved 34 structures' free energies by 0.3 kJ/mol on average (0.4% of a typical barrier), and by at most 3.", "separate_reactants": {"about": "The zero of every level is the cluster alone at 1 mol/L, and the etchant together with its waters at 1 mol/L, each in the continuum.", "cluster": {"centre": "Si2", "centre's_charge": 1.87, "centre's_neighbours": [{"atoms": "Si2–C5", "group": "CH₂(Cl), which leaves", "length_ang": 1.867, "bond_order": 0.73, "charge": -0.72}, {"atoms": "Si2–O1", "group": "OH", "length_ang": 1.639, "bond_order": 0.75, "charge": -0.91, "hydrogen_bonds_accepted": 0, "angle_from_the_leaving_atom": 111}, {"atoms": "Si2–O3", "group": "OH", "length_ang": 1.641, "bond_order": 0.75, "charge": -0.91, "hydrogen_bonds_accepted": 0, "angle_from_the_leaving_atom": 112}, {"atoms": "Si2–O4", "group": "OH", "length_ang": 1.636, "bond_order": 0.77, "charge": -0.91, "hydrogen_bonds_accepted": 0, "angle_from_the_leaving_atom": 106}], "highest_filled_eV": -10.399, "lowest_empty_eV": 0.659}, "etchant_with_its_waters": {"molecules": "H₃O⁺ + 3 H₂O", "highest_filled_eV": -12.24, "imaginary_modes_counted_as_real_per_cm": ["30i"]}}, "mechanism": "direct: no adduct of the new group was found to lie on the path", "lowest_path_found": [{"point": "the reactants' complex", "molecules": "SiCH₅O₃Cl + H₃O⁺ + 3 H₂O", "free_energy_at_25_C_kJ_per_mol": {"ωB97M-V": 29.4, "PBE0-D3(BJ)": 22.1, "r²SCAN-D4": 22.5, "LC-ωPBE-D3(BJ)": 30.5, "CCSD(T)": 31.4, "ωB97M-V in C-PCM": 27.7}, "energy_without_thermal_terms_by_ωB97M-V_kJ_per_mol": -39.8, "centre": "Si2", "centre's_charge": 1.85, "centre's_neighbours": [{"atoms": "Si2–C5", "group": "CH₂(Cl), which leaves", "length_ang": 1.866, "bond_order": 0.75, "charge": -0.71}, {"atoms": "Si2–O1", "group": "OH", "length_ang": 1.648, "bond_order": 0.72, "charge": -0.88, "hydrogen_bonds_accepted": 1, "angle_from_the_leaving_atom": 110}, {"atoms": "Si2–O3", "group": "OH", "length_ang": 1.619, "bond_order": 0.81, "charge": -0.92, "hydrogen_bonds_accepted": 0, "angle_from_the_leaving_atom": 108}, {"atoms": "Si2–O4", "group": "OH", "length_ang": 1.651, "bond_order": 0.72, "charge": -0.88, "hydrogen_bonds_accepted": 1, "angle_from_the_leaving_atom": 112}]}, {"point": "saddle 1", "what": "Between the two ends of its descents, Si2–O10 forms, Si2–C5 breaks, H22 moves from O9 to C5 and H23 moves from O10 to O8.", "unstable_mode_per_cm": "1324i", "that_mode_mostly_changes": ["O9–H22", "C5–H22"], "free_energy_at_25_C_kJ_per_mol": {"ωB97M-V": 195.9, "PBE0-D3(BJ)": 194.3, "r²SCAN-D4": 179.1, "LC-ωPBE-D3(BJ)": 201.0, "CCSD(T)": 206.8, "ωB97M-V in C-PCM": 198.5}, "energy_without_thermal_terms_by_ωB97M-V_kJ_per_mol": 131.1, "centre": "Si2", "centre's_charge": 1.86, "centre's_neighbours": [{"atoms": "Si2–C5", "group": "CH₂(Cl), which leaves", "length_ang": 2.299, "bond_order": 0.32, "charge": -0.7}, {"atoms": "Si2–O1", "group": "OH", "length_ang": 1.646, "bond_order": 0.75, "charge": -0.9, "hydrogen_bonds_accepted": 0, "angle_from_the_leaving_atom": 94}, {"atoms": "Si2–O3", "group": "OH", "length_ang": 1.639, "bond_order": 0.76, "charge": -0.9, "hydrogen_bonds_accepted": 0, "angle_from_the_leaving_atom": 91}, {"atoms": "Si2–O4", "group": "OH", "length_ang": 1.646, "bond_order": 0.74, "charge": -0.9, "hydrogen_bonds_accepted": 0, "angle_from_the_leaving_atom": 84}, {"atoms": "Si2–O10", "group": "OH₂", "length_ang": 1.834, "bond_order": 0.45, "charge": -0.7, "hydrogen_bonds_accepted": 0, "angle_from_the_leaving_atom": 174}], "other_changing_bonds": [{"atoms": "C5–H22", "length_ang": 1.427, "bond_order": 0.37}, {"atoms": "O8–H23", "length_ang": 1.468, "bond_order": 0.22}, {"atoms": "O9–H22", "length_ang": 1.216, "bond_order": 0.42}, {"atoms": "O10–H23", "length_ang": 1.049, "bond_order": 0.61}]}, {"point": "the products' complex", "molecules": "SiH₄O₄ + CH₃Cl + H₃O⁺ + 2 H₂O", "energy_without_thermal_terms_by_ωB97M-V_kJ_per_mol": -123.3, "centre": "Si2", "centre's_charge": 1.95, "centre's_neighbours": [{"atoms": "Si2–C5", "group": "CH₃(Cl), which leaves", "length_ang": 4.269, "bond_order": 0, "charge": -0.43}, {"atoms": "Si2–O1", "group": "OH", "length_ang": 1.623, "bond_order": 0.78, "charge": -0.92, "hydrogen_bonds_accepted": 0}, {"atoms": "Si2–O3", "group": "OH", "length_ang": 1.644, "bond_order": 0.73, "charge": -0.89, "hydrogen_bonds_accepted": 1}, {"atoms": "Si2–O4", "group": "OH", "length_ang": 1.627, "bond_order": 0.78, "charge": -0.9, "hydrogen_bonds_accepted": 0}, {"atoms": "Si2–O8", "group": "OH", "length_ang": 1.652, "bond_order": 0.7, "charge": -0.88, "hydrogen_bonds_accepted": 1}]}], "barrier": {"range_over_the_methods_kJ_per_mol": 27.7, "that_range_as_percent_of_ωB97M-V's_barrier": 14, "by_ωB97M-V_it_runs": "from the separate reactants to saddle 1", "its_parts_by_ωB97M-V_kJ_per_mol": {"energy_in_a_vacuum": 116.2, "the_continuum": 14.8, "zero_point_energy": 4.6, "thermal_enthalpy": -5.9, "minus_T_times_entropy": 66.1}, "the_same_rise_by_the_structures'_B3LYP-D4_kJ_per_mol": 217.0}, "rates": [{"celsius": 25, "barrier_by_ωB97M-V_kJ_per_mol": 195.9, "log10_of_the_rate_per_second_with_1_mol_per_L_of_etchant": {"ωB97M-V": -21.5, "PBE0-D3(BJ)": -21.2, "r²SCAN-D4": -18.6, "LC-ωPBE-D3(BJ)": -22.4, "CCSD(T)": -23.4, "ωB97M-V in C-PCM": -22.0}, "log10_of_the_dilute_rate_constant_from_the_separate_reactants_by_ωB97M-V_L_per_mol_s": -21.5}, {"celsius": 80, "barrier_by_ωB97M-V_kJ_per_mol": 207.6, "log10_of_the_rate_per_second_with_1_mol_per_L_of_etchant": {"ωB97M-V": -17.8, "PBE0-D3(BJ)": -17.6, "r²SCAN-D4": -15.4, "LC-ωPBE-D3(BJ)": -18.6, "CCSD(T)": -19.5, "ωB97M-V in C-PCM": -18.2}}, {"celsius": 160, "barrier_by_ωB97M-V_kJ_per_mol": 224.5, "log10_of_the_rate_per_second_with_1_mol_per_L_of_etchant": {"ωB97M-V": -14.1, "PBE0-D3(BJ)": -13.9, "r²SCAN-D4": -12.1, "LC-ωPBE-D3(BJ)": -14.7, "CCSD(T)": -15.4, "ωB97M-V in C-PCM": -14.4}}], "another_path": {"mechanism": "associative: the centre takes a new group, and the bond breaks afterwards", "points": ["the reactants' complex", {"point": "saddle 2", "what": "Between the two ends of its descents, Si2–O8 forms and H22 moves from O7 to O1.", "unstable_mode_per_cm": "521i", "that_mode_mostly_changes": ["O1–H22", "O7–H22"], "free_energy_at_25_C_kJ_per_mol": {"ωB97M-V": 70.7, "PBE0-D3(BJ)": 69.1, "r²SCAN-D4": 64.7, "LC-ωPBE-D3(BJ)": 70.8, "CCSD(T)": 76.7, "ωB97M-V in C-PCM": 72.5}, "energy_without_thermal_terms_by_ωB97M-V_kJ_per_mol": 6.3, "centre": "Si2", "centre's_charge": 1.8, "centre's_neighbours": [{"atoms": "Si2–C5", "group": "CH₂(Cl), which leaves", "length_ang": 1.888, "bond_order": 0.74, "charge": -0.69}, {"atoms": "Si2–O1", "group": "OH", "length_ang": 1.771, "bond_order": 0.52, "charge": -0.77, "hydrogen_bonds_accepted": 1, "angle_from_the_leaving_atom": 94}, {"atoms": "Si2–O3", "group": "OH", "length_ang": 1.649, "bond_order": 0.76, "charge": -0.9, "hydrogen_bonds_accepted": 0, "angle_from_the_leaving_atom": 120}, {"atoms": "Si2–O4", "group": "OH", "length_ang": 1.661, "bond_order": 0.72, "charge": -0.87, "hydrogen_bonds_accepted": 1, "angle_from_the_leaving_atom": 118}, {"atoms": "Si2–O8", "group": "OH₂", "length_ang": 2.059, "bond_order": 0.32, "charge": -0.72, "hydrogen_bonds_accepted": 0, "angle_from_the_leaving_atom": 89}], "other_changing_bonds": [{"atoms": "O1–H22", "length_ang": 1.218, "bond_order": 0.41}, {"atoms": "O7–H22", "length_ang": 1.196, "bond_order": 0.43}]}, {"point": "intermediate 1", "what": "an adduct", "molecules": "SiCH₈O₄Cl⁺ + 3 H₂O", "free_energy_at_25_C_kJ_per_mol": {"ωB97M-V": 62.6, "PBE0-D3(BJ)": 67.2, "r²SCAN-D4": 64.9, "LC-ωPBE-D3(BJ)": 65.1, "CCSD(T)": 64.7, "ωB97M-V in C-PCM": 59.9}, "energy_without_thermal_terms_by_ωB97M-V_kJ_per_mol": -3.1, "centre": "Si2", "centre's_charge": 1.8, "centre's_neighbours": [{"atoms": "Si2–C5", "group": "CH₂(Cl), which leaves", "length_ang": 1.887, "bond_order": 0.73, "charge": -0.7}, {"atoms": "Si2–O1", "group": "OH₂", "length_ang": 1.903, "bond_order": 0.4, "charge": -0.69, "hydrogen_bonds_accepted": 0, "angle_from_the_leaving_atom": 90}, {"atoms": "Si2–O3", "group": "OH", "length_ang": 1.654, "bond_order": 0.75, "charge": -0.91, "hydrogen_bonds_accepted": 0, "angle_from_the_leaving_atom": 118}, {"atoms": "Si2–O4", "group": "OH", "length_ang": 1.647, "bond_order": 0.77, "charge": -0.91, "hydrogen_bonds_accepted": 0, "angle_from_the_leaving_atom": 120}, {"atoms": "Si2–O8", "group": "OH₂", "length_ang": 1.885, "bond_order": 0.42, "charge": -0.72, "hydrogen_bonds_accepted": 0, "angle_from_the_leaving_atom": 93}], "imaginary_modes_counted_as_real_per_cm": ["46i"]}, {"point": "saddle 3", "what": "Between the two ends of its descents, Si2–C5 breaks, H13 moves from O4 to C5 and H20 moves from O3 to O10.", "unstable_mode_per_cm": "1287i", "that_mode_mostly_changes": ["C5–H13", "O4–H13"], "free_energy_at_25_C_kJ_per_mol": {"ωB97M-V": 202.9, "PBE0-D3(BJ)": 194.0, "r²SCAN-D4": 184.5, "LC-ωPBE-D3(BJ)": 205.9, "CCSD(T)": 211.6, "ωB97M-V in C-PCM": 202.3}, "energy_without_thermal_terms_by_ωB97M-V_kJ_per_mol": 146.9, "centre": "Si2", "centre's_charge": 1.9, "centre's_neighbours": [{"atoms": "Si2–C5", "group": "CH₂(Cl), which leaves", "length_ang": 2.405, "bond_order": 0.28, "charge": -0.73}, {"atoms": "Si2–O1", "group": "OH", "length_ang": 1.63, "bond_order": 0.78, "charge": -0.89, "hydrogen_bonds_accepted": 0, "angle_from_the_leaving_atom": 90}, {"atoms": "Si2–O3", "group": "OH₂", "length_ang": 1.735, "bond_order": 0.54, "charge": -0.73, "hydrogen_bonds_accepted": 0, "angle_from_the_leaving_atom": 173}, {"atoms": "Si2–O4", "group": "OH₂", "length_ang": 1.716, "bond_order": 0.56, "charge": -0.78, "hydrogen_bonds_accepted": 0, "angle_from_the_leaving_atom": 75}, {"atoms": "Si2–O8", "group": "OH", "length_ang": 1.626, "bond_order": 0.8, "charge": -0.89, "hydrogen_bonds_accepted": 0, "angle_from_the_leaving_atom": 89}], "other_changing_bonds": [{"atoms": "O3–H20", "length_ang": 1.045, "bond_order": 0.61}, {"atoms": "O4–H13", "length_ang": 1.134, "bond_order": 0.48}, {"atoms": "C5–H13", "length_ang": 1.533, "bond_order": 0.29}, {"atoms": "O10–H20", "length_ang": 1.473, "bond_order": 0.22}]}, "the products' complex"], "barrier_at_25_C_kJ_per_mol": {"ωB97M-V": 202.9, "PBE0-D3(BJ)": 194.0, "r²SCAN-D4": 184.5, "LC-ωPBE-D3(BJ)": 205.9, "CCSD(T)": 211.6, "ωB97M-V in C-PCM": 202.3}}, "net_reaction": {"about": "That bond's reaction with the neutral reagent, between separate molecules in the continuum with no explicit water, each at 1 mol/L but for water, which is pure. Against eight measured equilibria, ωB97M-V's net reactions are 28 kJ/mol (109%) too favourable for the four in which HF replaces a borate's OH, and 6 (47%) off on average for the rest.", "smiles": "O + O[Si](O)(O)CCl >> CCl + O[Si](O)(O)O", "free_energy_at_25_C_kJ_per_mol": {"ωB97M-V": -112.2, "PBE0-D3(BJ)": -107.1, "r²SCAN-D4": -115.6, "LC-ωPBE-D3(BJ)": -108.2, "CCSD(T)": -112.6, "ωB97M-V in C-PCM": -118.2}, "energy_without_thermal_terms_by_ωB97M-V_kJ_per_mol": -100.8}, "other_saddles_or_held_points": {"about": "These are the structures' own B3LYP-D4 energies, with no thermal terms, above the reactants' complex. None is on the paths above.", "list": [{"between": ["the reactants' complex", "an adduct"], "is_a_saddle": true, "energy_kJ_per_mol": 65.4, "changing_bonds_ang": ["Si–O 2.20"]}, {"between": ["an adduct", "an adduct"], "is_a_saddle": true, "energy_kJ_per_mol": 100.4, "changing_bonds_ang": ["O–H 1.25", "O–H 1.17"]}, {"between": ["the products' complex", "an adduct"], "is_a_saddle": true, "energy_kJ_per_mol": 199.5, "changing_bonds_ang": ["Si–C 2.54", "O–H 1.07", "C–H 1.65"]}, {"between": ["the products' complex", "an adduct"], "is_a_saddle": true, "energy_kJ_per_mol": 201.1, "changing_bonds_ang": ["O–H 1.02", "O–H 1.45", "Si–C 2.77", "C–H 1.82", "O–H 1.06"]}]}, "starts_in_the_search": 7896, "series": ["Si(OH)₃ bound to an organic group, in which what changes is the group that leaves", "Si(OH)₃–CH₂Cl with each etchant"], "structures_ang": {"the separate cluster": ["O 1.268 0.810 -1.209", "Si 0.463 0.062 0.006", "O 0.929 -1.512 -0.029", "O 0.839 0.818 1.407", "C -1.383 0.252 -0.204", "Cl -2.300 -0.681 1.063", "H 1.283 0.409 -2.092", "H 0.562 -2.136 0.615", "H 1.751 0.803 1.734", "H -1.716 -0.127 -1.179", "H -1.695 1.302 -0.113"], "the reactants' complex": ["O -0.901 1.547 0.250", "Si 0.166 0.837 1.286", "O -0.390 -0.636 1.665", "O 1.603 0.805 0.474", "C 0.286 1.840 2.854", "Cl 1.591 1.201 3.953", "O -2.374 0.060 -1.543", "O -0.401 -1.412 -2.193", "O -0.089 -2.798 0.020", "O 1.654 0.094 -2.194", "H -0.703 2.425 -0.113", "H -0.276 -1.415 1.069", "H 2.405 0.488 0.920", "H -0.653 1.811 3.424", "H 0.534 2.890 2.644", "H -2.710 0.621 -2.259", "H -1.945 0.674 -0.900", "H -1.222 -0.817 -1.984", "H -0.272 -2.005 -1.387", "H 0.425 -0.791 -2.235", "H -0.756 -3.490 0.163", "H 0.770 -3.244 0.109", "H 1.559 0.880 -2.755", "H 1.698 0.431 -1.268"], "saddle 1": ["O -0.898 1.223 -0.391", "Si -0.727 -0.318 -0.945", "O -1.572 -0.708 -2.295", "O 0.283 -1.408 -0.238", "C 1.125 0.190 -2.210", "Cl 0.789 1.662 -3.233", "O 0.918 0.409 2.458", "O -1.716 -0.466 2.542", "O 1.931 1.106 0.101", "O -2.127 -0.881 0.097", "H -0.416 1.938 -0.831", "H -1.285 -0.423 -3.173", "H -0.111 -2.061 0.360", "H 2.224 0.088 -2.195", "H 0.828 -0.688 -2.797", "H 2.864 0.826 0.110", "H 1.471 -0.305 2.820", "H 1.038 1.150 3.076", "H -1.758 -1.281 3.069", "H -0.776 -0.163 2.594", "H 1.534 0.823 0.983", "H 1.408 0.598 -0.872", "H -2.014 -0.730 1.129", "H -3.014 -0.578 -0.161"], "the products' complex": ["O -0.113 -1.633 -0.987", "Si 0.802 -1.602 0.354", "O 2.343 -1.094 0.092", "O 0.707 -3.120 0.932", "C -3.133 0.053 0.395", "Cl -2.871 -0.748 2.001", "O 0.357 1.953 0.235", "O 0.286 -0.452 1.422", "O -0.699 0.930 -1.924", "O 2.817 1.658 -0.212", "H -4.208 0.226 0.287", "H 2.897 -1.592 -0.530", "H 1.253 -3.377 1.690", "H -2.757 -0.626 -0.377", "H -2.575 0.996 0.399", "H 1.388 1.960 0.043", "H -0.349 -0.770 -1.399", "H 0.238 1.151 0.823", "H -0.596 -0.581 1.822", "H 2.824 0.682 -0.079", "H -1.647 1.092 -2.061", "H -0.269 1.178 -2.759", "H 3.401 2.023 0.472", "H -0.093 1.694 -0.638"], "saddle 2": ["O -0.408 -1.432 -1.323", "Si 0.011 -0.691 0.230", "O -0.522 -2.011 1.061", "O 1.617 -0.516 -0.158", "C -1.132 0.788 -0.030", "Cl -0.241 2.374 -0.015", "O -0.054 -0.246 -3.395", "O 0.504 0.082 2.073", "O -1.475 0.077 3.786", "O 2.230 0.694 -2.600", "H -0.151 -2.361 -1.446", "H -0.357 -2.062 2.013", "H 2.230 -0.238 0.538", "H -1.650 0.743 -0.996", "H -1.886 0.848 0.767", "H -0.733 0.440 -3.516", "H 0.824 0.229 -3.211", "H -2.290 0.418 3.383", "H 0.923 0.960 2.081", "H -0.246 0.125 2.748", "H -1.334 0.632 4.570", "H -0.269 -0.839 -2.379", "H 2.288 1.655 -2.487", "H 2.121 0.330 -1.691"], "intermediate 1": ["O 0.252 -1.576 -1.950", "Si 0.097 -0.826 -0.208", "O -0.311 -2.354 0.276", "O 1.664 -0.331 -0.311", "C -1.280 0.312 -0.818", "Cl -0.839 2.065 -0.610", "O -2.372 0.251 2.599", "O -0.041 -0.203 1.565", "O 0.856 0.062 -3.856", "O 2.068 1.323 1.947", "H 0.824 -2.359 -2.032", "H -0.398 -2.481 1.232", "H 2.019 0.236 0.403", "H -1.515 0.181 -1.880", "H -2.199 0.153 -0.238", "H -2.381 0.195 3.568", "H -2.695 1.145 2.397", "H 1.307 0.849 -3.507", "H 0.638 0.458 1.876", "H -0.942 -0.003 1.988", "H 0.061 0.405 -4.296", "H 0.499 -0.937 -2.704", "H 2.665 1.145 2.691", "H 2.023 2.289 1.867"], "saddle 3": ["O -0.286 -1.217 -1.675", "Si 0.169 -0.940 -0.134", "O 1.378 0.224 -0.578", "O -0.833 0.117 0.772", "C -1.646 -2.317 0.634", "Cl -1.258 -3.146 2.223", "O -1.609 2.383 -0.159", "O 1.198 -1.874 0.710", "O 3.252 0.898 0.997", "O 0.633 2.282 -1.818", "H -1.048 -1.785 -1.859", "H 2.130 0.477 0.082", "H -1.490 -0.805 0.832", "H -2.732 -2.127 0.660", "H -1.492 -3.084 -0.138", "H -1.620 3.098 0.500", "H 2.924 1.121 1.884", "H -2.502 2.370 -0.543", "H 0.824 -2.540 1.313", "H 1.105 1.060 -1.143", "H 3.889 0.178 1.138", "H -0.223 2.472 -1.371", "H 0.418 2.131 -2.752", "H -1.180 1.024 0.426"]}, "run_times": ["search by a learned potential (OrbMol-v2) plus a model of solvation (24 atoms): 1,055 s on 32 vCPUs (AMD EPYC).", "convergence of saddles, with the descents to their ends, by B3LYP-D4 in C-PCM water, in PySCF, 7 runs (24 atoms): 434 to 824 s each on 8 vCPUs (AMD EPYC, Intel Xeon).", "relaxation of the lowest candidates by B3LYP-D4 in C-PCM water, in PySCF, 3 runs (24 atoms): 287 to 438 s each on 8 vCPUs (AMD EPYC).", "vibrations by B3LYP-D4 in C-PCM water, in PySCF, 6 runs (24 atoms): 469 to 706 s each on 16 vCPUs (AMD EPYC, Intel Xeon).", "def2-TZVPD single points in PySCF, in four functionals in SMD water, and in ωB97M-V also in C-PCM and a vacuum, 13 runs (3 to 24 atoms): 18 to 1,106 s each on 4 vCPUs (AMD EPYC, Intel Xeon).", "search by a learned potential (OrbMol-v2) plus a model of solvation, 2 runs (11 to 13 atoms): 54 to 310 s each on 16 vCPUs (AMD EPYC).", "relaxation of the lowest candidates by B3LYP-D4 in C-PCM water, in PySCF, 5 runs (3 to 13 atoms): 17 to 113 s each on 4 vCPUs (AMD EPYC).", "vibrations by B3LYP-D4 in C-PCM water, in PySCF, 5 runs (3 to 13 atoms): 7 to 154 s each on 4 vCPUs (AMD EPYC, Intel Xeon).", "search by a learned potential (OrbMol-v2) plus a model of solvation, 3 runs (3 to 9 atoms): 10 to 208 s each on 4 vCPUs (AMD EPYC)."]}